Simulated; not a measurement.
{"defect": "interstitial O", "place": "2.1 Å from the electrode's outer plane at interface 2", "stack": "monoclinic HfO₂(001) between Ti₃AlC(001) electrodes", "series": ["Interstitial O, in a stack of monoclinic HfO₂(001) between Ti₃AlC(001) electrodes, by its depth", "Interstitial O at the interface, for monoclinic HfO₂ between electrodes, by the electrode", "Interstitials at interface 2, in a stack of monoclinic HfO₂(001) between Ti₃AlC(001) electrodes, by the element"], "model": "The clean cell has 276 atoms and an area of 132 Å², with sides of 11.5 and 11.6 Å. It repeats the electrode and the oxide with no vacuum, so it's a shorted capacitor with two interfaces, whose outer planes of metal are 18.8 Å apart. The electrode is 5 atomic planes of cubic antiperovskite Ti₃AlC(001), ending in its planes of Ti and Al, as a stand-in for TiAlC. It's strained by −1.7% and −3.0% in the plane, to fit the oxide, which has r²SCAN's lattice. The oxide has its exact formula, with no further oxygen for the electrode. From interface 1 to 2, its planes of 10 cations have 10, 20, 20, 20, 20, 20 and 10 O atoms before, between and after them. The learned potential PET-MAD annealed its faces from 2200 K, with springs that kept the electrode whole and the layers from mixing. r²SCAN took the lowest of 2 such stacks, tried 14 local disturbances on it (none of the last round lowered it by over 0.06 eV), and relaxed its atoms and period. It is one model, and a real interface has many structures.", "method": "Plane-wave PAW DFT, with waves that fade out about a cutoff of 510 eV and end at 561, a shifted 2×2×1 k-mesh and 0.2 eV of Gaussian smearing, extrapolated to none. The meta-GGA r²SCAN relaxed all the atoms. The screened hybrid HSE06, the meta-GGA LAK and the GGA PBEsol are single points on its structures. Each functional's last run had a search for lower electronic states, and a free spin unless a note says otherwise. A hybrid gives the oxide the widest gap of these, and is the least suited to the metal. The learned potential PET-MAD tried it in 14 voids of this region, and relaxed 29 more starts around the best. r²SCAN relaxed 5 of the resulting forms. Before r²SCAN's lowest form was chosen, another learned potential relaxed 64 distortions of the best so far, and r²SCAN relaxed 2 of the new forms that it gave. The lattice is the clean stack's. Every formation energy includes r²SCAN's step to a 4×4×1 mesh, which is +0.00 eV. The oxide's band edges are its bulk's in the same functional, lined up by the potential at its inner atoms. The cell is neutral, so any charge on the defect comes from the electrodes, whose Fermi level sets it. Every value is for this cell's 7.5 × 10¹³ defects per cm², with no correction to a lone defect. Inside the oxide that density favours smaller charges, lowers a positive defect's levels and raises a negative one's. No value has vibrations or temperature.", "known_errors": "Against 10 measured barriers for electrons, in stacks with stoichiometric interfaces, HSE06 was 1.34 eV off on average (42% of their size), mostly too low. That failed our check, as it did no better between like cases than predicting no change. Against 8 measured barriers for electrons, in stacks with oxidised interfaces, HSE06 was 0.80 eV off on average (25% of their size), mostly too low. That failed our check, as it did no better between like cases than predicting no change. A defect's shift of the barrier had the measured sign in 9 of 9 cases in HSE06, as a median over sites, though 7 of those medians were under 0.1 eV. No formation energy or size of a shift was checked. Where this model's barriers differ from a real gate's, a defect inside the oxide can take another charge there, and its energy differs by about its charge times that. In r²SCAN, doubling the cell's area (at one k-point) lowered the formation energies of charged defects inside the oxide by 0.07 to 0.21 eV in HfO₂ (four cases, averaging 3.5% of their mean size) and by 0.4 to 0.5 eV in SiO₂ (three, 23%). It moved two in amorphous Al₂O₃ by −0.1 and +0.7 eV, the second of which had rebuilt the small cell's glass, and two at an interface by up to 0.06 eV. A harder search, from other random starts, agreed within 0.02 eV in 22 of 23 sampled cases, and lowered one O vacancy in a glass by 1.4 eV (23%). Both used only PET-MAD. Further starts from another learned potential lowered 5 of 50 cases by over 0.1 eV, by a median of 0.4 eV (19%) and up to 4.8, and the method says whether this case had those. No search annealed, so a lower form can still be missed, above all in a glass.", "notes": ["In r²SCAN the bonding also changed over 5 Å from the defect (O240–Hf265 and Hf265–O270), which is particular to this model, and the bands' shifts include that dipole.", "In PBEsol the oxide's inner atoms hold a little charge at the Fermi level, in the tails of the electrode's states or in states of their own.", "With a free spin HSE06 makes a false magnet of this electrode (0.12 μB on its average atom), so its values here have no spin.", "In LAK and r²SCAN the spins of far atoms differ from the clean stack's, which adds noise to that energy."], "conventions": "A formation energy exchanges atoms with O₂ molecules. Edges and peaks count from the Fermi level, and the near atoms' places from the defect, with z rising through the oxide from interface 1 to 2. The barrier runs from the Fermi level to the oxide's conduction edge. The bands' shift fades towards a far electrode because the two are shorted. The barrier's shift follows that of the bands back to the nearer interface, and a positive one raises the electrode's effective work function. A peak is one in the density of Kohn–Sham states on the oxide's atoms near the defect, between −5 and +2.8 eV, and isn't a charge transition level. An orbital of both spins that lay wholly on those atoms would count as two states.", "formation_energy_eV": {"HSE06": -5.31, "LAK": -5.24, "r²SCAN": -5.39, "PBEsol": -5.36}, "electron_barrier_of_the_clean_interface_eV": {"HSE06": 0.86, "LAK": 0.7, "r²SCAN": 0.58, "PBEsol": 0.41}, "shift_of_that_barrier_eV": {"HSE06": 0.08, "LAK": 0.06, "r²SCAN": 0.07, "PBEsol": 0.08}, "agreement_of_the_functionals": {"formation_energy": "the same sign in all, with a spread of 0.15 eV, or 3% of its mean size", "shift_of_the_barrier": "the same sign in all, with a spread of 0.02 eV, or 28% of its mean size"}, "relaxed_structure": {"r²SCAN": {"bonds_angstrom": {"O277": {"Hf264": 2.04, "Hf259": 2.09, "Ti15": 2.41}}, "new_bonds_between_host_atoms_angstrom": {"Ti1–O269": 2.15}, "broken_bonds_angstrom": {"Ti15–O275": 2.86, "O240–Hf265": 3.01, "Hf265–O270": 3.46}, "largest_move_of_a_host_atom_angstrom": {"within 5 Å": 0.79, "beyond": 0.54}, "near_atoms_angstrom": {"O277": [0.0, 0.0, 0.0], "Hf264": [1.03, -1.69, -0.49], "Hf259": [-0.4, 1.89, -0.79], "Ti15": [-0.69, -1.15, 2.0], "O269": [-1.99, 1.56, 0.66], "O239": [0.04, 0.86, -2.68], "O254": [-0.69, -2.43, -1.29], "Al13": [-0.94, 1.61, 2.26], "O253": [1.59, 2.24, -1.14], "O248": [2.36, -0.64, -1.71], "Ti6": [2.1, 1.36, 1.96], "O275": [-3.04, -1.1, 0.36], "Al14": [2.04, -1.26, 2.33], "O250": [-2.21, 1.64, -1.98], "Hf266": [-3.44, 0.66, -0.66], "O245": [-2.95, -0.84, -2.24], "O274": [-0.56, 3.8, 0.22]}}}, "other_minima_without_the_electronic_search": {"r²SCAN": [{"eV_higher": 0.1, "bonded_to": "one Hf and one Ti", "spin_in_the_oxide_muB": 0.2}, {"eV_higher": 0.43, "bonded_to": "two Hf and one Ti"}, {"eV_higher": 0.46, "bonded_to": "two Hf, one Al and one Ti"}, {"eV_higher": 0.52, "bonded_to": "two Ti, one Al and one Hf", "spin_in_the_oxide_muB": 0.1}, {"eV_higher": 0.9, "bonded_to": "two Hf and one Ti"}]}, "electrons": {"HSE06": {"oxide_edges_nearest_the_defect_in_the_clean_stack_eV": {"valence": -4.82, "conduction": 0.86}, "those_edges_as_the_layer_of_defects_shifts_them_eV": {"valence": -4.77, "conduction": 0.91}, "peaks_that_it_adds_in_that_gap": "none found", "bader_electrons_gained_by_the_electrode": -0.49, "bader_charges": {"O277": -1.4, "Hf264": 2.38, "Hf259": 2.72, "Ti15": 1.12}, "their_changes_from_the_clean_stack": {"Hf264": 0.33, "Hf259": -0.01, "Ti15": 0.06}, "shift_of_the_oxide's_bands_eV_by_distance_from_that_interface": {"4 Å": 0.05, "7 Å": 0.06, "10 Å": 0.04, "12 Å": 0.03, "15 Å": 0.02}}, "LAK": {"oxide_edges_nearest_the_defect_in_the_clean_stack_eV": {"valence": -4.1, "conduction": 0.7}, "those_edges_as_the_layer_of_defects_shifts_them_eV": {"valence": -4.06, "conduction": 0.74}, "peaks_that_it_adds_in_that_gap": "none found", "bader_electrons_gained_by_the_electrode": -0.46, "bader_charges": {"O277": -1.38, "Hf264": 2.42, "Hf259": 2.73, "Ti15": 1.22}, "their_changes_from_the_clean_stack": {"Hf264": 0.32, "Hf259": -0.01, "Ti15": 0.06}, "spin_on_the_near_atoms_muB": 0.99, "shift_of_the_oxide's_bands_eV_by_distance_from_that_interface": {"4 Å": 0.04, "7 Å": 0.04, "10 Å": 0.03, "12 Å": 0.02, "15 Å": 0.02}}, "r²SCAN": {"oxide_edges_nearest_the_defect_in_the_clean_stack_eV": {"valence": -4.01, "conduction": 0.58}, "those_edges_as_the_layer_of_defects_shifts_them_eV": {"valence": -3.96, "conduction": 0.62}, "peaks_that_it_adds_in_that_gap": "none found", "bader_electrons_gained_by_the_electrode": -0.45, "bader_charges": {"O277": -1.36, "Hf264": 2.35, "Hf259": 2.67, "Ti15": 1.11}, "their_changes_from_the_clean_stack": {"Hf264": 0.32, "Hf259": -0.01, "Ti15": 0.07}, "spin_on_the_near_atoms_muB": 1.0, "shift_of_the_oxide's_bands_eV_by_distance_from_that_interface": {"4 Å": 0.04, "7 Å": 0.05, "10 Å": 0.04, "12 Å": 0.02, "15 Å": 0.01}}, "PBEsol": {"oxide_edges_nearest_the_defect_in_the_clean_stack_eV": {"valence": -3.57, "conduction": 0.41}, "those_edges_as_the_layer_of_defects_shifts_them_eV": {"valence": -3.51, "conduction": 0.46}, "peaks_that_it_adds_in_that_gap": "none found", "bader_electrons_gained_by_the_electrode": -0.46, "bader_charges": {"O277": -1.31, "Hf264": 2.23, "Hf259": 2.55, "Ti15": 1.0}, "their_changes_from_the_clean_stack": {"Hf264": 0.31, "Hf259": -0.02, "Ti15": 0.07}, "spin_on_the_near_atoms_muB": 0.0, "shift_of_the_oxide's_bands_eV_by_distance_from_that_interface": {"4 Å": 0.06, "7 Å": 0.06, "10 Å": 0.04, "12 Å": 0.03, "15 Å": 0.02}}}, "run_times": ["survey of an interstitial's places with the learned potential PET-MAD (277 atoms): 183 s on 16 vCPUs (AMD EPYC).", "search of the defect's forms with the learned potential PET-MAD (277 atoms): 555 s on 16 vCPUs (AMD EPYC).", "relaxation with r²SCAN (276 atoms): 187 s on 16 vCPUs (AMD EPYC).", "single point with r²SCAN, 3 runs (276 to 277 atoms): 1,720 to 3,830 s each on 32 vCPUs (AMD EPYC).", "relaxation with r²SCAN, 9 runs (276 to 277 atoms): 1,048 to 2,499 s each on 32 vCPUs (AMD EPYC).", "relaxations with a learned potential, and not DFT (277 atoms): 15 s on one shared H100.", "single point with r²SCAN, 2 runs (276 to 277 atoms): 94 to 109 s each on one H200.", "single point with HSE06, 3 runs (276 to 277 atoms): 95 to 821 s each on one H200.", "single point with LAK, 2 runs (276 to 277 atoms): 1,757 to 3,263 s each on 32 vCPUs (AMD EPYC).", "single point with PBEsol, 2 runs (276 to 277 atoms): 1,294 to 1,761 s each on 32 vCPUs (AMD EPYC)."]}